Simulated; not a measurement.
{"formula": "MgGa2SiAs4", "space_group": "I-42m", "property": "point defect", "of": {"defect": "Al on Mg's site"}, "method": {"name": "HSE06 supercell at one k-point, with the atoms held where r²SCAN left them after a search in PBEsol, and corrected for its size", "program": "VASP 6.6.1, with our DFT code for the band gap and the permittivities, and pydefect 0.10.1 for the correction", "known_error": "Twenty donors' levels were 0.13 eV from measured ones on average, but the eight deeper than 0.1 eV were 0.3 off and the worst 1.2."}, "notes": ["Charges from +1 to −1 were calculated, in a supercell of 48 atoms whose images lie 10.7 Å apart. There, at one mean-value k-point, away from Γ, VASP relaxed ten defect structures with PBEsol, and then, with r²SCAN, the best at each charge that the defect held. A relaxation stops, often at its first step in the second functional, once it is predicted to gain under 4 meV more in the first or 8 meV in the second, and that gain is counted. One that runs out of steps may have up to 50 meV left. The size correction (after Kumagai and Oba) uses a static permittivity of 12.5.", "Only the nearest neighbours are listed, so longer bonds may be left out.", "A shallow level's depth isn't the hybrid's own, since the model takes its mass and permittivity from the study in r²SCAN.", "The remaining notes are on the crystal's structure and ground state.", "The gap in r²SCAN is typically 20 to 30% too narrow, by our tests."], "caution": "Some of these results are doubtful; see the notes after them.", "values": {"host_band_gap_eV": 1.55, "stable_charges": [1, 0], "transition_levels": [{"charges": "+1/0", "above_valence_band_eV": 1.54, "below_conduction_band_eV": 0.01, "kind": "shallow donor"}]}, "structure": {"cell": {"a": 5.769, "c": 11.111}, "sites": [["Mg", "2a", 0, 0, 0], ["Ga", "4d", 0, 0.5, 0.25], ["Si", "2b", 0, 0, 0.5], ["As", "8i", 0.2341, 0.2341, 0.3751]], "relaxed_in": "r²SCAN", "starting_structure": "a calculated one from the Alexandria database"}, "ground_state": {"method": "r²SCAN", "program": "our DFT code", "energy_above_hull_meV_per_atom": 14, "magnetic_order": "none"}, "notes_on_the_results": {"notes": ["VASP then ran HSE06 on two of the defect's structures and on the perfect cell, with the atoms held. Those are the states that were stable in r²SCAN or might become so, and the hybrid hasn't tested any other charge. The valence-band top is the perfect cell's highest level, moved by r²SCAN's step from its k-point to the true top, and the gap of 1.6 eV is HSE06's by our DFT code.", "As the Fermi level rises through the gap, the defect's charge goes from +1 to 0. (+1/0) is shallow: no deeper state of its electron was found, and a hydrogen-like model with a calculated band mass of 0.12 free-electron masses binds it by roughly 0.011 eV. No negative state was found to be stable in the gap.", "Counting from the valence-band top, the study from r²SCAN's energies, in the same gap, has (+1/0) shallow, about 0.011 eV from the conduction-band bottom by a hydrogen-like model.", "At a charge of +1, it has 4 As at 2.49 Å, where Mg had 4 As at 2.58 Å.", "In HSE06 some of the charge is in a band at a charge of 0, so that state is left out.", "At a charge of −1 the extra electrons spread widely from each of the search's usual starting structures that settled in PBEsol, whose conduction band lies too low. So three distorted starting structures were relaxed again at a k-point where that band lies 0.26 eV higher. The lowest structure that kept those electrons localised was relaxed in r²SCAN at the usual k-point, and kept them there too.", "These further numbers aren't settled. A state at a charge of 0 isn't counted, since some of the charge is in a band. If it is counted, then by HSE06's own states, at +1 and 0, (+1/0) lies 0.48 eV inside the conduction band. The energy of so spread an electron depends on the cell. At its one k-point, the perfect crystal's lowest empty level lies 0.81 eV above the conduction-band bottom, and the electron gains up to 0.12 eV by exchange with itself."]}, "run_times": {"this_property": ["Our DFT code, r²SCAN single point (8 atoms, 75 k-points): 7 s on 4 vCPUs (AMD EPYC).", "Our DFT code, HSE06 single point with band energies (8 atoms, 75 k-points, bands at 2 k-points): 46 s on 16 vCPUs (AMD EPYC).", "Our DFT code, r²SCAN single point with band energies (8 atoms, 5×5×5 k-mesh, bands at 4 k-points): 8 s on 4 vCPUs (AMD EPYC).", "Our DFT code, r²SCAN DFPT Γ-point phonons, permittivity and Born charges with their ground state (8 atoms, 147 k-points, 8×8×8 k-mesh for the density and further k-points of its own for the field's response): 46 s on 16 vCPUs (AMD EPYC).", "pydefect, finite-size charge corrections, 11 runs: 2 to 3 s each on 4 vCPUs (AMD EPYC), summing to 25 s.", "Its runs, timed or not, include those on the perfect crystal, and the semilocal search for the defect's structures."]}}